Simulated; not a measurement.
{"material": "amorphous SiO₂/largely crystalline HfO₂ with an oxide layer of 50% Ga and 50% Nb", "family": "dipole layers between amorphous silica and largely crystalline hafnia", "design": {"dopant": "Ga", "codopant": "Nb", "share": 50}, "added_cations_1e14_per_cm2": {"Ga": 3.63, "Nb": 3.63}, "method": "Learned potentials made this structure. NEP89 quenched the two films, and PET-MAD relaxed them, and then, with every mass set to 25 u, melted the middle of the stack at 5000 K, held it at 3200 K for 4.5 ps, cooled it to 1400 K in 9 ps and then to 100 K, and relaxed it. r²SCAN at 500 eV (PAW, Γ point, dipole correction) then relaxed it for up to 12 steps, towards 0.12 eV/Å. Atoms tagged 0 stayed where the potentials put them, and those tagged 2 moved as one body. The undoped stacks' and crystalline oxides' values were calculated beforehand in the DFT code, with the same PAW files. A threshold shift is the vacuum step of a blank, which is the same stack with a layer of HfO₂, less this stack's.", "check_against_measurements": "This method missed its check: for six elements, differences between mean shifts were 0.32 V off, where 0.25 was allowed and predicting no change gives 0.44. That supports a large change's direction, and not its size. The other quantities are unchecked. No measured shift was compared for Ga. No measured shift was compared for Nb.", "limits": "There is no silicon channel, gate metal or fixed charge, and the layer was put at the interface by hand. The potentials have no explicit long-range electrostatics. PET-MAD's energies favour large dipoles more than r²SCAN's do, so it probably exaggerates differences between layers. The slab's free faces can set its gap. The melt's height is fixed by an assumed volume for each oxide, which the added thickness mostly repeats.", "note": "This is one small glass. Its step scatters from glass to glass by 0.6 to 1.2 V, depending on the layer, so only the mean of many is a prediction. A state's shares are as the DFT code divides it among the atoms, and another division would give other shares.", "zero_of_the_shifts": "The blank only adds HfO₂ to HfO₂, which should shift nothing, yet its vacuum step lies 0.26 ± 0.05 V from that of the stack with no layer, for an unknown cause. So the zero of these shifts is unsure by about that much, and those from the blank were mostly more negative than the measured ones. This layer's mean shift is negative from the blank and positive from the stack with no layer, so the calculation doesn't show which way it moves a threshold.", "threshold_shift_of_all_cells_V": {"mean": -0.053, "standard_error": 0.07, "cells": 127, "mean_from_the_stack_with_no_layer": 0.209}, "r2SCAN": {"vacuum_step_hafnia_less_silica_eV": -0.678, "slab_gap_eV": 2.87, "highest_filled_state_shares": {"Si": 0.0, "O": 0.95, "Hf": 0.04, "Ga": 0.0, "Nb": 0.0}, "lowest_empty_state_shares": {"Si": 0.02, "O": 0.33, "Hf": 0.0, "Ga": 0.01, "Nb": 0.64}, "threshold_shift_V": -1.404, "largest_force_left_eV_per_angstrom": 0.086, "dopants": {"Ga": {"effective_coordination_number": 4.33, "oxygen_bond_angstrom": 1.885, "share_of_its_oxygens_on_Si": 0.28, "share_of_its_oxygens_on_Hf": 0.56}, "Nb": {"effective_coordination_number": 4.36, "oxygen_bond_angstrom": 1.891, "share_of_its_oxygens_on_Si": 0.31, "share_of_its_oxygens_on_Hf": 0.38}}, "Si_O_Si_bridges": 43, "oxygens_on_one_Si": 10, "O_O_bonds": 0}, "structure_from_the_learned_potentials": {"cell_angstrom": [10.5, 10.5, 29.0], "elements": "Si Si Si O O Si O Si O O O O O Si O Si O Si O O O Si O O Si O O O O O Si Si Si O Si Si O Si O O O O Si O Si O O O O O Si Si O O O Si Si O O O Si O O Si O O O O O O O O Hf O O O Hf O O O O O O O O O O O Hf Hf O O O O Hf O Hf Hf Hf Hf Hf O O O O Hf O Hf O Hf Hf O O O O Hf O O Hf O Hf Hf Hf O O Hf Hf O Hf Hf O O O O Hf O O O O O O O O O Ga O O O O O O O Nb Nb O Nb Ga O O O O O O O Ga Ga O Nb", "tags": "100000100111101010100010000011111100110000011010001111111110111101101000122212212212222111111221112121211212122211211122211221112212212111221221111111111111111111111111", "positions_angstrom": [[4.33, 6.333, 11.862], [4.351, 6.326, 8.767], [2.448, 8.462, 7.918], [2.838, 4.144, 6.078], [7.627, 9.33, 5.22], [5.653, 1.527, 7.668], [5.167, 0.75, 8.969], [7.677, 0.293, 5.915], [6.146, 0.677, 6.348], [0.007, 4.843, 12.956], [8.107, 6.924, 12.752], [3.839, 6.282, 10.321], [3.916, 7.789, 12.476], [7.079, 5.138, 6.02], [8.17, 9.961, 11.543], [1.261, 4.443, 6.328], [2.258, 3.926, 10.182], [0.442, 7.311, 6.269], [4.182, 9.811, 10.83], [1.574, 8.473, 6.535], [0.241, 3.421, 5.527], [9.214, 2.897, 5.843], [8.126, 4.57, 11.797], [8.537, 1.519, 5.184], [8.112, 7.9, 5.85], [5.745, 7.101, 8.609], [7.882, 7.853, 7.471], [10.353, 6.924, 7.72], [10.192, 3.885, 10.351], [0.188, 0.108, 11.354], [0.159, 7.54, 9.224], [9.386, 10.13, 10.511], [7.516, 6.038, 11.486], [0.609, 6.177, 10.004], [7.291, 6.694, 8.46], [4.309, 4.074, 6.757], [6.087, 9.104, 12.69], [7.311, 10.2, 12.884], [3.362, 9.729, 8.266], [4.557, 2.524, 7.069], [8.149, 4.062, 5.459], [8.451, 0.153, 7.332], [8.473, 1.536, 8.201], [9.603, 8.638, 9.834], [3.789, 0.153, 9.505], [7.405, 5.312, 7.612], [1.481, 8.454, 9.195], [3.285, 7.091, 7.832], [7.002, 2.208, 8.271], [9.685, 7.836, 5.416], [4.534, 9.266, 12.294], [9.634, 3.942, 11.875], [7.89, 6.507, 9.97], [3.774, 5.328, 13.03], [9.556, 2.406, 12.348], [0.311, 1.354, 12.395], [2.714, 2.527, 10.888], [9.057, 0.932, 9.584], [1.657, 2.181, 12.064], [4.376, 4.826, 8.191], [0.306, 5.106, 14.558], [5.928, 6.063, 11.744], [4.184, 2.563, 11.548], [0.908, 4.616, 9.563], [0.984, 4.418, 7.948], [2.698, 1.306, 9.795], [8.227, 9.901, 14.214], [9.368, 2.627, 7.441], [0.335, 0.81, 13.881], [7.318, 6.586, 5.286], [1.026, 5.926, 5.69], [5.529, 4.662, 5.831], [1.041, 9.855, 19.636], [3.777, 6.408, 21.994], [6.264, 1.162, 23.753], [3.777, 9.908, 21.995], [6.494, 2.907, 19.663], [6.306, 6.408, 21.796], [1.059, 6.404, 21.817], [4.8, 6.339, 18.321], [6.263, 4.659, 23.75], [3.465, 1.154, 23.813], [10.388, 1.358, 20.046], [8.704, 8.156, 23.816], [1.019, 4.655, 23.773], [6.264, 8.164, 23.746], [9.033, 2.901, 22.001], [5.533, 10.019, 15.445], [6.398, 9.811, 19.595], [3.718, 8.104, 18.481], [5.12, 8.13, 20.111], [3.817, 4.793, 16.287], [1.146, 6.436, 15.0], [6.306, 9.915, 21.792], [2.316, 6.405, 23.396], [7.251, 9.137, 17.804], [1.235, 6.42, 19.666], [8.991, 4.739, 18.652], [10.151, 1.153, 22.296], [9.162, 1.367, 18.21], [7.557, 9.906, 23.381], [2.206, 6.75, 17.772], [1.06, 9.906, 21.815], [4.563, 2.739, 14.401], [2.461, 4.735, 19.566], [2.315, 2.904, 23.396], [7.575, 1.004, 19.48], [10.148, 4.653, 22.299], [7.728, 6.281, 18.128], [7.557, 6.406, 23.383], [2.316, 9.905, 23.397], [9.033, 9.904, 21.999], [10.374, 8.083, 20.144], [2.362, 1.07, 19.689], [6.308, 2.904, 21.793], [1.286, 2.955, 19.687], [0.373, 1.134, 16.702], [5.143, 1.214, 20.115], [7.556, 2.902, 23.382], [3.464, 8.155, 23.812], [4.895, 4.658, 22.277], [10.133, 10.334, 15.392], [6.372, 6.36, 19.692], [1.061, 2.899, 21.814], [3.779, 2.906, 21.997], [8.942, 8.047, 18.502], [3.871, 1.317, 18.4], [10.44, 4.64, 20.188], [4.894, 8.159, 22.275], [4.896, 1.158, 22.276], [7.908, 3.08, 18.11], [1.02, 8.157, 23.773], [8.703, 4.652, 23.814], [7.664, 4.655, 20.115], [10.149, 8.156, 22.298], [5.17, 4.609, 20.145], [5.024, 3.004, 18.205], [9.794, 9.921, 18.578], [1.02, 1.157, 23.773], [8.706, 1.152, 23.815], [7.401, 7.768, 15.509], [9.034, 6.405, 22.004], [3.463, 4.657, 23.811], [10.237, 6.378, 18.248], [3.966, 4.627, 18.385], [10.43, 3.214, 18.082], [7.637, 8.123, 20.027], [8.458, 0.542, 16.44], [1.872, 9.266, 17.884], [10.093, 8.436, 16.395], [3.339, 0.859, 16.4], [2.416, 8.098, 20.023], [4.487, 4.538, 14.661], [7.776, 6.356, 14.542], [6.274, 5.222, 14.665], [1.421, 7.846, 16.347], [4.874, 1.654, 12.939], [6.584, 1.143, 12.91], [2.481, 2.87, 17.881], [3.888, 10.403, 13.335], [1.642, 9.362, 15.13], [0.997, 3.802, 15.181], [4.707, 9.933, 18.309], [3.587, 8.242, 16.238], [1.153, 2.774, 16.63], [7.224, 9.682, 16.016], [9.28, 5.414, 15.187], [3.692, 9.929, 15.373]]}, "structure_after_r2SCAN": {"cell_angstrom": [10.5, 10.5, 29.0], "elements": "Si Si Si O O Si O Si O O O O O Si O Si O Si O O O Si O O Si O O O O O Si Si Si O Si Si O Si O O O O Si O Si O O O O O Si Si O O O Si Si O O O Si O O Si O O O O O O O O Hf O O O Hf O O O O O O O O O O O Hf Hf O O O O Hf O Hf Hf Hf Hf Hf O O O O Hf O Hf O Hf Hf O O O O Hf O O Hf O Hf Hf Hf O O Hf Hf O Hf Hf O O O O Hf O O O O O O O O O Ga O O O O O O O Nb Nb O Nb Ga O O O O O O O Ga Ga O Nb", "tags": "100000100111101010100010000011111100110000011010001111111110111101101000122212212212222111111221112121211212122211211122211221112212212111221221111111111111111111111111", "positions_angstrom": [[4.228, 6.239, 11.814], [4.351, 6.326, 8.767], [2.448, 8.462, 7.918], [2.838, 4.144, 6.078], [7.627, 9.33, 5.22], [5.653, 1.527, 7.668], [5.153, 0.77, 8.976], [7.677, 0.293, 5.915], [6.146, 0.677, 6.348], [-0.177, 4.714, 12.797], [7.979, 6.709, 12.738], [3.746, 6.283, 10.274], [3.856, 7.693, 12.46], [7.079, 5.138, 6.02], [8.093, 9.938, 11.39], [1.261, 4.443, 6.328], [2.207, 3.905, 10.196], [0.442, 7.311, 6.269], [4.114, 9.715, 10.737], [1.574, 8.473, 6.535], [0.241, 3.421, 5.527], [9.214, 2.897, 5.843], [7.975, 4.4, 11.606], [8.537, 1.519, 5.184], [8.112, 7.9, 5.85], [5.745, 7.101, 8.609], [7.882, 7.853, 7.471], [10.353, 6.924, 7.72], [10.112, 3.824, 10.212], [0.171, -0.001, 11.333], [0.165, 7.511, 9.225], [9.378, 10.092, 10.447], [7.405, 5.904, 11.422], [0.573, 6.145, 10.013], [7.291, 6.694, 8.46], [4.309, 4.074, 6.757], [6.016, 9.009, 12.507], [7.219, 10.108, 12.723], [3.362, 9.729, 8.266], [4.557, 2.524, 7.069], [8.149, 4.062, 5.459], [8.451, 0.153, 7.332], [8.473, 1.536, 8.201], [9.59, 8.606, 9.781], [3.767, 0.161, 9.485], [7.405, 5.312, 7.612], [1.49, 8.418, 9.2], [3.285, 7.091, 7.832], [7.002, 2.208, 8.271], [9.685, 7.836, 5.416], [4.45, 9.166, 12.195], [9.491, 3.81, 11.709], [7.864, 6.488, 9.971], [3.622, 5.197, 12.907], [9.452, 2.271, 12.163], [0.247, 1.286, 12.327], [2.659, 2.491, 10.866], [9.121, 0.929, 9.546], [1.589, 2.126, 12.022], [4.376, 4.826, 8.191], [0.105, 4.917, 14.4], [5.816, 5.929, 11.642], [4.134, 2.494, 11.504], [0.874, 4.594, 9.553], [0.984, 4.418, 7.948], [2.647, 1.288, 9.754], [8.116, 9.73, 14.029], [9.368, 2.627, 7.441], [0.21, 0.798, 13.827], [7.318, 6.586, 5.286], [1.026, 5.926, 5.69], [5.529, 4.662, 5.831], [0.762, 9.676, 19.385], [3.468, 6.226, 21.732], [5.955, 0.98, 23.491], [3.468, 9.725, 21.734], [6.22, 2.722, 19.409], [5.998, 6.226, 21.534], [0.75, 6.222, 21.555], [4.528, 6.153, 18.082], [5.954, 4.477, 23.489], [3.156, 0.972, 23.552], [10.089, 1.202, 19.789], [8.395, 7.974, 23.555], [0.71, 4.472, 23.512], [5.955, 7.982, 23.484], [8.725, 2.719, 21.74], [5.314, 9.84, 15.255], [6.106, 9.642, 19.349], [3.454, 7.914, 18.243], [4.835, 7.955, 19.851], [3.528, 4.637, 16.117], [0.926, 6.264, 14.781], [5.997, 9.733, 21.53], [2.007, 6.223, 23.135], [6.988, 9.01, 17.58], [0.94, 6.25, 19.419], [8.705, 4.57, 18.379], [9.842, 0.971, 22.035], [8.889, 1.209, 17.982], [7.248, 9.724, 23.119], [1.94, 6.565, 17.533], [0.752, 9.724, 21.554], [4.389, 2.568, 14.342], [2.166, 4.568, 19.352], [2.007, 2.721, 23.134], [7.289, 0.835, 19.237], [9.84, 4.47, 22.037], [7.44, 6.115, 17.854], [7.248, 6.224, 23.122], [2.007, 9.723, 23.135], [8.724, 9.722, 21.738], [10.081, 7.9, 19.886], [2.064, 0.88, 19.438], [6.0, 2.722, 21.532], [0.986, 2.787, 19.449], [0.163, 0.93, 16.574], [4.854, 1.03, 19.859], [7.248, 2.72, 23.121], [3.155, 7.973, 23.551], [4.586, 4.475, 22.016], [9.943, 10.179, 15.214], [6.101, 6.19, 19.436], [0.752, 2.717, 21.553], [3.47, 2.724, 21.736], [8.666, 7.88, 18.261], [3.586, 1.139, 18.176], [10.133, 4.459, 19.924], [4.585, 7.977, 22.013], [4.587, 0.975, 22.015], [7.632, 2.903, 17.864], [0.711, 7.974, 23.512], [8.394, 4.47, 23.553], [7.364, 4.49, 19.836], [9.841, 7.973, 22.037], [4.865, 4.424, 19.885], [4.763, 2.813, 17.956], [9.516, 9.745, 18.345], [0.711, 0.975, 23.512], [8.397, 0.97, 23.554], [7.232, 7.626, 15.367], [8.725, 6.223, 21.743], [3.154, 4.475, 23.55], [9.958, 6.21, 17.99], [3.691, 4.437, 18.198], [10.161, 3.062, 17.814], [7.35, 7.941, 19.773], [8.232, 0.41, 16.206], [1.596, 9.079, 17.626], [9.869, 8.269, 16.156], [3.064, 0.707, 16.174], [2.127, 7.925, 19.768], [4.278, 4.372, 14.543], [7.594, 6.146, 14.506], [6.069, 5.05, 14.589], [1.195, 7.678, 16.119], [4.777, 1.529, 12.885], [6.491, 1.044, 12.828], [2.228, 2.715, 17.686], [3.757, 10.3, 13.194], [1.44, 9.189, 14.882], [0.833, 3.609, 14.966], [4.412, 9.753, 18.056], [3.353, 8.041, 16.015], [0.919, 2.577, 16.415], [7.017, 9.545, 15.8], [9.097, 5.153, 15.098], [3.47, 9.759, 15.197]]}, "run_times": ["melt and quench of 2 cells with the learned potential PET-MAD, 64 runs (168 atoms): 3,096 to 5,842 s each on 4 vCPUs (AMD EPYC, Intel Xeon).", "r²SCAN relaxation, 127 runs (168 atoms): 116 to 860 s each on 16 vCPUs (AMD EPYC, Intel Xeon).", "HSE06 single point, 4 runs (168 atoms): 423 to 811 s each on 16 vCPUs (AMD EPYC, Intel Xeon)."]}